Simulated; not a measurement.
{"formula": "TiTaVIr", "space_group": "F-43m", "property": "orbital make-up of the electronic states", "method": {"name": "r²SCAN, with Löwdin's projections of the states", "program": "our DFT code", "known_error": "In our tests on 61 crystals, our DFT code and VASP agreed within 0.05 eV on a centre and 1 point on a share nine times in ten, but another choice of orbitals often changes a share by 10 to 60% of itself, and typically moves a centre by 0.1 eV, or by 0.3 for an early metal's d and 0.7 for a metal's p."}, "notes": ["Our DFT code projects the states on free atoms' orbitals, made orthogonal by Löwdin's method, and our own script averages over energy, so counts and shares are approximate.", "A shell's centre is the mean energy of the middle 80% of its filled states, over all its element's atoms, and its marks are the means around their 10% and 90% points. Its count includes its share of the bonds, so a formally empty shell has one too.", "Energies are from the Fermi level, and states are counted down to −12 eV, or −17 for Ti 3d, Ta 5d and V 3d. A shell may have gaps between its marks, so its centre is a mean and needn't be a level. Weight in a distant band can pull a mark far out, and the centre too.", "Densities of states are of both spins, and are converged to about 5%, except beside narrow peaks and in dips. Those at the Fermi level are averaged over about 0.1 eV, so beside a steep edge they take in its tail.", "The rest of the states lies in shells that aren't named, such as most elements' outer s, or in no orbital, as between the atoms. Most metals' empty p shells aren't projected on, so their neighbours' counts and shares take in part of that weight.", "These states are calculated without spin–orbit coupling, which would split Ir 5d and Ta 5d.", "The remaining notes are on the crystal's structure and ground state.", "r²SCAN can give a metal moments that are too large, or that the real one lacks, and can choose the wrong order."], "structure": {"cell": {"a": 6.256}, "sites": [["Ti", "4a", 0, 0, 0], ["Ta", "4b", 0.5, 0.5, 0.5], ["V", "4c", 0.25, 0.25, 0.25], ["Ir", "4d", 0.75, 0.75, 0.75]], "relaxed_in": "r²SCAN", "starting_structure": "a calculated one from the Alexandria database"}, "values": {"filled_shells": {"Ti 3d": {"electrons_per_atom": 2.9, "centre_eV": -2.07, "lower_mark_eV": -4.7, "upper_mark_eV": -0.4}, "Ta 5d": {"electrons_per_atom": 4.0, "centre_eV": -2.76, "lower_mark_eV": -5.0, "upper_mark_eV": -0.7}, "V 3d": {"electrons_per_atom": 4.0, "centre_eV": -1.39, "lower_mark_eV": -4.1, "upper_mark_eV": -0.4}, "Ir 5d": {"electrons_per_atom": 7.8, "centre_eV": -4.04, "lower_mark_eV": -5.0, "upper_mark_eV": -2.3}}, "states_at_the_fermi_level_per_eV_per_atom": 0.59, "mean_states_per_eV_per_atom_in_ranges_from_the_fermi_level": {"−1.5 to 0 eV": 1.07, "−0.3 to 0 eV": 0.64, "0 to 0.3 eV": 0.5, "0 to 1.5 eV": 0.94}, "shares_at_the_fermi_level_percent": {"V 3d": 40, "Ti 3d": 25, "Ta 5d": 17, "Ir 5d": 6, "the rest": 12}, "states_at_the_fermi_level_per_eV_per_atom_of_its_element": {"Ti 3d": 0.59, "Ta 5d": 0.39, "V 3d": 0.93, "Ir 5d": 0.15}}, "ground_state": {"method": "r²SCAN", "program": "our DFT code", "energy_above_hull_meV_per_atom": 55, "magnetic_order": "ferromagnetic"}, "notes_on_the_results": {"notes": ["Within 1.5 eV of the Fermi level the density of states, per eV and atom and averaged over about 0.1 eV, is highest (1.81) at +1.35 eV. Within 1.5 eV of the Fermi level it is lowest (0.36) at +0.40 eV."]}, "run_times": {"this_property": ["Our DFT code, r²SCAN single point with density of states (4 atoms, 10×10×10 k-mesh, 18×18×18 k-mesh for the density of states, spin-polarised): 52 s on 4 vCPUs (AMD EPYC)."]}}